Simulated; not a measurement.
{"formula": "Fr3VCl6·4H2O", "space_group": "Immm", "property": "effective masses", "method": {"name": "r²SCAN+U without spin–orbit coupling or phonons, as the bare bands' conductivity masses, averaged over each edge's carriers at 300 K", "program": "The DFT code and BoltzTraP2 26.3.1"}, "notes": ["A carrier's mass is the harmonic mean over directions.", "The distance to the next band is the least at one k-point, among the states within 0.1 eV of the edge.", "A density-of-states mass is that of one band with both spins which would hold as many carriers.", "The moments are held in their order, which a real crystal may have lost at 300 K. Another order, even of nearly the same energy, can halve or double a heavy mass.", "Values are capped at 50 mₑ. A heavier mass is only rough, and the interpolation's noise can make it far too light.", "These masses can depend strongly on the U, and with the same U two codes differed by a quarter in one of our tests. Real carriers in such a crystal may hop as small polarons, which are left out.", "Coordinates of k are in the reciprocal axes of the conventional cell.", "The remaining notes are on the crystal's structure and ground state.", "Nearly all the compounds of Fr from which the hull is built are copies of like elements' compounds, so a missing competing phase is likelier than usual.", "In our tests on five chlorides and bromides, the gap in r²SCAN with a U was up to 1.5 eV too narrow.", "r²SCAN+U can choose the wrong magnetic order, or give one to a crystal that really has none."], "caution": "Some of these results are doubtful; see the notes after them.", "structure": {"cell": {"a": 6.093, "b": 8.5, "c": 18.152}, "sites": [["Fr", "2a", 0, 0, 0], ["Fr", "4j", 0.5, 0, 0.1861], ["V", "2c", 0.5, 0.5, 0], ["O", "8m", 0.2296, 0, 0.4217], ["H", "16o", 0.2001, 0.4061, 0.1003], ["Cl", "4h", 0, 0.2802, 0.5], ["Cl", "8l", 0, 0.2488, 0.1554]], "relaxed_in": "r²SCAN+U (U = 1 eV on V)", "starting_structure": "a guess, made by putting other elements into another crystal's structure, with its cell estimated from like compounds, by learned potentials and a fit to DFT's volumes"}, "values": {"electron_mass_mₑ": 22, "electron_masses_by_direction_mₑ": {"along a": 7.3, "along c": "over 50", "along b": "over 50"}, "electron_density_of_states_mass_mₑ": 8.6, "effective_density_of_conduction_states_at_300_K_per_cm3": 6.3e+20, "conduction_bottom_at": "zone-boundary point k = (0, 0, 1)", "distance_to_the_next_conduction_band_of_its_spin_eV": 1.66, "distance_to_the_conduction_bottom_of_the_other_spin_eV": 1.26, "hole_mass_mₑ": 13, "hole_masses_by_direction_mₑ": {"along b": 7.2, "along a": 12, "along c": "over 50"}, "hole_density_of_states_mass_mₑ": 7.4, "effective_density_of_valence_states_at_300_K_per_cm3": 5.1e+20, "valence_top_at": "zone-boundary point k = (0, 0.5, 0.5)", "distance_to_the_next_valence_band_of_its_spin_eV": 0.0, "distance_to_the_valence_top_of_the_other_spin_eV": 0.8}, "ground_state": {"method": "r²SCAN+U", "program": "dft", "energy_above_hull_meV_per_atom": 0, "magnetic_order": "ferromagnetic", "kind_of_order_is_decided_in_this_method": false}, "notes_on_the_results": {"notes": ["The conduction band comes within 0.02 eV of its bottom at the zone-boundary point k = (0, 0.5, 0.5) too.", "Electrons, whose edge lies at the zone-boundary point k = (0, 0, 1): 7.27 mₑ along a, 1200 along c and 5000 along b, with a harmonic mean of 21.7. Their band comes within 0.02 eV of that edge at the zone-boundary point k = (0, 0.5, 0.5), where the gap counts as direct. Their density-of-states mass, that of one band with both spins which would hold as many carriers as all their valleys do, is 8.60 mₑ. At the edge's own wavevector, the next band of its spin lies 1.81 eV higher. Among the states within 0.1 eV of the edge, that vertical distance falls to about 1.66 eV. The other spin's edge lies about 1.26 eV higher.", "Holes, whose edge lies at the zone-boundary point k = (0, 0.5, 0.5): 7.23 mₑ along b, 11.6 along a and 230 along c, with a harmonic mean of 13.1. Their density-of-states mass, that of one band with both spins which would hold as many carriers as all their valleys do, is 7.43 mₑ. At the edge's own wavevector, the next band of its spin lies 0.09 eV lower. Among the states within 0.1 eV of the edge, that vertical distance falls to zero. The other spin's edge lies about 0.80 eV lower.", "The gap of these bands, 2.00 eV, is well under HSE06's, 3.51, but HSE06 can overstate the gaps of such compounds, so either may be the nearer.", "The remaining notes are on the crystal's structure and ground state.", "The magnetic order is undecided, since the lowest states are too close to rank with confidence."], "on_the_method": {"known_error": "We have no test on magnets or on bands as narrow as its electrons' and holes', whose masses depend strongly on the functional and the U, and whose real carriers often hop as small polarons."}}, "run_times": {"this_property": ["r²SCAN+U single point with band energies, 5 runs (22 atoms, 72 k-points, spin-polarised): from 35 s (bands at 1 k-point) to 3.5 min (bands at 320 k-points) on 16 vCPUs (Intel Xeon), summing to 9.6 min.", "BoltzTraP2, band interpolation and Boltzmann transport (22 atoms, 3 bands, 133 irreducible k-points): 2 s on 4 vCPUs (Intel Xeon).", "Together these used 2.5 vCPU-hours."]}}